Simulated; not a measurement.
{"formula": "TmPtAs", "space_group": "P6_3/mmc", "property": "optical response and colour of a metal", "method": {"name": "r²SCAN", "program": "our DFT code", "known_error": "In our tests on 21 metals, its reflectance near 633 nm missed the measured one by 4 percentage points in the median, but by 19 to 28 in copper, TiN and AuAl₂, and in an earlier test by 38 in VN."}, "notes": ["The spectrum is that of independent particles, without local fields or spin–orbit coupling. The free electrons' damping isn't calculated, but taken as 0.1 eV. The transitions between bands are smeared by 0.1 eV, and their lifetimes, which would smooth peaks and dips, are left out.", "A reflectance is a flat surface's at normal incidence, and the colour is that of its mirror reflection in daylight. They and ε are means over polarisations. The film is free-standing and has that mean ε, and the sunlight is AM1.5G. The sphere is far smaller than the wavelength, and a value for a range is a mean over photon energy.", "The 4f electrons of Tm are held in the core, so every transition from or to them is missing.", "The lowest plasmon is taken as the first energy at which ε₁ rises through zero with an ε₂ under 2, or under 5 if that zero is sharp. The strongest peak of energy loss can lie far higher. Over 8 eV ε₁ often grazes zero, so the plasmon can be many eV wide, and another zero could have counted. Its energy hasn't been tested against measurement.", "The remaining notes are on the crystal's structure and ground state.", "Tm is calculated as trivalent, with its 4f electrons held in the core, so their moment and levels are left out. Its PAW file is pslibrary's, regenerated with an added f projector that was set by agreement with VASP.", "The ground state's values with spin–orbit coupling are our DFT code's without it, plus the changes that VASP finds in r²SCAN, since our DFT code can't add it with our PAW files that hold 4f electrons in the core."], "caution": "The crystal's structure or ground state is in some doubt; see the notes after the results.", "structure": {"cell": {"a": 4.242, "c": 14.961}, "sites": [["Tm", "2a", 0, 0, 0], ["Tm", "2b", 0, 0, 0.25], ["Pt", "4f", "1/3", "2/3", 0.1376], ["As", "4f", "1/3", "2/3", 0.6148]], "relaxed_in": "r²SCAN", "starting_structure": "a calculated one from the Materials Project"}, "values": {"unscreened_plasma_energy_of_free_electrons_eV": 3.29, "least_unscreened_plasma_energy_over_polarisations_eV": 2.74, "polarisation_of_plasmon_and_onset": "along c", "lowest_plasmon_eV": 15.06, "interband_onset_eV": null, "reflectance_percent": {"450 nm": 41, "550 nm": 42, "633 nm": 48, "650 nm": 49}, "permittivity_at_633_nm": {"ε1": 1.7, "ε2": 15}, "interband_ε2": {"0.5 eV": 10, "0.75 eV": 36, "1 eV": 26, "1.25 eV": 17, "1.5 eV": 19, "2 eV": 14, "3 eV": 13, "5 eV": 8.8}, "colour_CIELAB": {"L*": 71, "a*": 5, "b*": 3, "C*": 5}, "sunlight_absorbed_by_an_opaque_piece_percent": 51, "daylight_through_a_10_nm_film_percent": 35, "width_of_hyperbolic_range_eV": 0.03, "absorption_of_a_small_sphere_in_water_um2_per_um3": {"400 to 700 nm": 16, "700 to 1350 nm": 6.1}, "mean_interband_ε2_from_800_to_2500_nm": 23}, "ground_state": {"method": "r²SCAN", "program": "our DFT code", "energy_above_hull_meV_per_atom": 29, "magnetic_order_without_4f_moments": "none"}, "notes_on_the_results": {"notes": ["The free electrons' plasma energy is 3.29 eV (2.7 across c and 4.2 along c). The plasmon is given for light polarised along c, where the crystal conducts best. That polarisation's ε₁ first rises through zero at 2.32 eV, but with an ε₂ of 6.5 that is too damped to count as a plasmon. The lowest zero that is sharp, or has little loss, is the plasmon at 15.06 eV.", "Up to 8 eV, the mean ε₂ of the transitions between bands has a local peak of 38 at 0.8 eV. For light polarised along c, the ε₂ of the transitions between bands is already over 1 at 0.3 eV, the lowest energy that is looked at, so no onset is given. A clear window, in which it stays under 1 just above the plasmon, is looked for only where the plasmon lies under 5 eV.", "At 633 nm, by axis, ε is 3.8 + 17i across c and −2.3 + 12i along c. Depending on the polarisation, it reflects 47% across c and 50% along c, a contrast of 2 points by the unrounded values.", "The absorption of a small sphere of it in water has no strong, clear peak between 0.5 and 5 eV, but rises to 42 μm² per μm³ by 5 eV. The sphere's plasmon needs ε₁ near −3.5 and a small ε₂.", "From 0.42 eV to 2.32 eV, ε₁ is negative for one polarisation and positive for another, and that is the widest of several such stretches. But to count as hyperbolic it has to be larger in size than ε₂ in both, and no such range is 0.05 eV wide. Within that stretch it comes nearest at 0.49 eV, where ε is 16 + 13i across c and −36 + 30i along c.", "The remaining notes are on the crystal's structure and ground state.", "Learned potentials relaxed some other structures of this formula and put them higher, and DFT didn't calculate them, so one may still be lower."]}, "run_times": {"this_property": ["Our DFT code, r²SCAN single point with independent-particle optics (12 atoms, 300 k-points, 108 empty bands): 45 min on 4 vCPUs (AMD EPYC)."]}}